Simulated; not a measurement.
{"formula": "TlBr", "space_group": "Fm-3m", "property": "spin–orbit splittings at the band edges", "method": {"name": "r²SCAN with spin–orbit coupling", "program": "dft", "known_error": "In our tests on 11 semiconductors with no atom heavier than tellurium, r²SCAN's split-off energies were typically 5% under the measured ones (in Carrier and Wei, arXiv:cond-mat/0403409), while its gaps are usually too narrow, and its spin splittings have had only one test against measurement (Sakano et al., arXiv:1205.3005)."}, "notes": ["The bands, and so the gap, were made self-consistent with spin–orbit coupling, with no atom moved.", "The crystal has an inversion, which with time reversal keeps every level twofold, so no band's spins are split.", "The remaining notes are on the crystal's structure and ground state.", "A real form can lie above another if it is made at high pressure or temperature. DFT can also misrank two forms, as r²SCAN puts rutile above anatase, and hcp Co above bcc.", "Without spin–orbit coupling, the gap in r²SCAN+rVV10 of a halide of Tl or Pb is typically about 10% too narrow.", "With spin–orbit coupling a gap in r²SCAN+rVV10 is usually too narrow, so it needn't be nearer the real one than the gap without."], "structure": {"cell": {"a": 6.602}, "sites": [["Tl", "4a", 0, 0, 0], ["Br", "4b", 0.5, 0.5, 0.5]], "relaxed_in": "r²SCAN+rVV10", "starting_structure": "a calculated one from the Materials Project"}, "values": {"r²SCAN_gap_without_the_coupling_eV": 2.37, "r²SCAN_gap_with_the_coupling_eV": 2.12, "valence_top_at": "L", "conduction_bottom_at": "L", "valence_spin_splitting_meV": 0, "valence_spin_splitting_coefficient_α_eV_Å": 0, "conduction_spin_splitting_meV": 0, "conduction_spin_splitting_coefficient_α_eV_Å": 0}, "measured": ["Measured on TlBr (CsCl type, Pm-3m): band gap 2.68 eV.", "Measured on TlBr (Pm-3m): band gap 2.7 eV.", "Measured on TlBr (cubic, Pm-3m): band gap 2.68 eV (298 K)."], "ground_state": {"method": "r²SCAN+rVV10", "program": "dft", "energy_above_hull_meV_per_atom": 34, "magnetic_order": "none"}, "notes_on_the_results": {"notes": ["Without the coupling, neither edge is a threefold level that lies clear of the other bands, so no split-off energy is given.", "The remaining notes are on the crystal's structure and ground state.", "The crystal lies 34 meV per atom above another structure of this formula, a measured one (COD 9008825) in space group Pm-3m."]}, "run_times": {"this_property": ["r²SCAN single point, 2 runs (2 atoms): 4 s (5×5×5 k-mesh) and 4 s (8×8×8 k-mesh) on 4 vCPUs (AMD EPYC).", "r²SCAN single point with band energies, 2 runs (2 atoms, 5×5×5 k-mesh): 4 s (bands at 11 k-points) and 5 s (bands at 47 k-points) on 4 vCPUs (AMD EPYC).", "r²SCAN+SOC single point with band energies (2 atoms, 5×5×5 k-mesh, with a search for the band edges over many further k-points): 4 s on 4 vCPUs (AMD EPYC).", "Together these used 84 vCPU-seconds."]}}